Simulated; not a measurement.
{"formula": "TlLa7Cl12", "space_group": "R-3", "property": "electric field gradients and quadrupole couplings", "method": {"name": "r²SCAN+rVV10", "program": "dft", "known_error": "In our tests on 74 crystals, none a known magnet or with a U, 83 quadrupole couplings lay typically 10% from the measured ones, but small ones can be far off, and in four salts with nearly degenerate d orbitals Fe's Mössbauer splittings were mostly 1.6 to 3 times too large."}, "notes": ["The gradients are for atoms at rest. Vzz is the tensor's principal value of largest size. A coupling is the size of eQVzz/h, for the isotope's tabulated quadrupole moment Q (Stone, IAEA, INDC(NDS)-0833, 2021). A site's number counts its element's sites in the structure's order.", "Spin–orbit coupling is left out, which can move the gradients at and beside Tl. In our tests it moved some heavy elements' by next to nothing, and Bi's in Bi₂Se₃ by over half.", "We haven't compared a gradient at Tl with measurement, so the known error doesn't cover it.", "The gradients are those of the magnetic state, whose order, uneven filling of the orbitals or slight distortion can give a site a gradient or an asymmetry that the structure's symmetry forbids. Where it makes a site's atoms differ, the largest is given. An NQR line leaves out the hyperfine field of that order, which would split it.", "The remaining notes are on the crystal's structure and ground state.", "r²SCAN+rVV10 can choose the wrong magnetic order, or give one to a crystal that really has none."], "caution": "Some of these results are doubtful; see the notes after them.", "values": {"sites": {"La1": {"Vzz_1e21_V_per_m2": 6.71, "asymmetry": 0.0, "isotope": "139La", "quadrupole_coupling_size_MHz": 33.4, "highest_NQR_line_MHz": 7.16}, "La2": {"Vzz_1e21_V_per_m2": -7.32, "asymmetry": 0.7, "isotope": "139La", "quadrupole_coupling_size_MHz": 36.5, "highest_NQR_line_MHz": 7.41}, "Tl": {"Vzz_1e21_V_per_m2": 13.3, "asymmetry": 0.0}, "Cl1": {"Vzz_1e21_V_per_m2": -4.07, "asymmetry": 0.61, "Vzz_axis": "at 88° to its shortest bond (to La)", "isotope": "35Cl", "quadrupole_coupling_size_MHz": 8.04, "highest_NQR_line_MHz": 4.26}, "Cl2": {"Vzz_1e21_V_per_m2": 0.44, "asymmetry": 0.87, "Vzz_axis": "at 49° to its shortest bond (to La)", "isotope": "35Cl", "quadrupole_coupling_size_MHz": 0.872, "highest_NQR_line_MHz": 0.488}}}, "structure": {"cell": {"a": 15.507, "c": 8.914}, "sites": [["La", "3a", 0, 0, 0], ["La", "18f", 0.0347, 0.1727, 0.2907], ["Tl", "3b", 0, 0, 0.5], ["Cl", "18f", 0.0417, 0.5779, 0.1639], ["Cl", "18f", 0.0392, 0.1907, 0.859]], "relaxed_in": "r²SCAN+rVV10", "starting_structure": "a guess, made by putting other elements into a known structure and scaling its cell"}, "ground_state": {"method": "r²SCAN+rVV10", "program": "dft", "energy_above_hull_meV_per_atom": 90, "magnetic_order": "ferromagnetic", "kind_of_order_is_decided_in_this_method": false}, "notes_on_the_results": {"notes": ["By Löwdin's projections, Cl1's p orbital along the axis of Vzz holds 1.88 electrons, and the two across it 1.78 each on average; Cl2's p orbital along the axis of Vzz holds 1.80 electrons, and the two across it 1.81 each on average. These counts move charge from anions to cations, so they compare only between sites with like neighbours, and to about 0.03 electron. In our tests an imbalance of under 0.2 electron followed the gradient poorly.", "Where the asymmetry is near 1, Vzz's sign and axis say little.", "The remaining notes are on the crystal's structure and ground state.", "The crystal's relaxation moved far from the starting structure.", "The magnetic order is undecided, since the lowest states are too close to rank with confidence.", "The La ions lie on a symmetry axis and, by a rough count from the net moment, may have their d level partly filled, and no run started from a Jahn–Teller distortion that alternates from ion to ion. So r²SCAN+rVV10 could have missed a gap that needs such a distortion, or an order of the orbitals or charges.", "In r²SCAN+rVV10, a gap as narrow as this crystal's is often half the real one, or less."]}, "run_times": {"this_property": ["r²SCAN+rVV10 single point with electric field gradients, 2 runs (20 atoms, spin-polarised): 2.8 min (175 k-points) and 3.2 min (7×7×7 k-mesh) on 16 vCPUs (Intel Xeon).", "r²SCAN+rVV10 single point (20 atoms, 6×6×6 k-mesh, spin-polarised): 69 s on 16 vCPUs (AMD EPYC).", "Together these used 1.9 vCPU-hours."]}}